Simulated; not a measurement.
{"formula": "MgBe2S3", "space_group": "Cc", "property": "refractive index and optical absorption", "method": {"name": "r²SCAN by independent particles, moved to HSE06's gap, without excitons, local fields, phonons or spin–orbit coupling", "program": "dft", "known_error": "In our tests on 54 crystals with direct gaps over 1.2 eV, it missed the refractive index measured below the gap by 3% on average, while Abbe numbers were about a quarter too high, and absorption near the edge was often only half the measured."}, "notes": ["Coordinates of k are in the reciprocal axes of the conventional cell.", "The remaining notes are on the crystal's structure and ground state.", "The gap in r²SCAN is typically 20 to 30% too narrow, by our tests."], "values": {"refractive_index_at_long_wavelengths": 2.14, "electronic_permittivity": 4.58, "refractive_index_at_589_nm": 2.2, "birefringence_at_long_wavelengths": 0.007, "birefringence_at_589_nm": 0.008, "abbe_number": 29, "onset_of_direct_absorption_at_1_per_μm_eV": 5.18, "onset_above_band_gap_eV": 1.07, "onset_of_direct_absorption_at_10_per_μm_eV": 5.93, "direct_absorption_at_589_nm_per_μm": 0, "efficiency_of_an_ideal_solar_cell_0.5_μm_thick_by_direct_absorption_percent": 0.0}, "structure": {"cell": {"a": 6.264, "b": 10.977, "c": 6.203, "beta": 108.31}, "sites": [["Mg", "4a", 0, 0.0883, 0], ["Be", "4a", 0.0028, 0.4168, 0.994], ["Be", "4a", 0.4956, 0.243, 0.9931], ["S", "4a", 0.3538, 0.3978, 0.0944], ["S", "4a", 0.3583, 0.2302, 0.627], ["S", "4a", 0.4072, 0.0803, 0.1303]], "relaxed_in": "r²SCAN", "starting_structure": "a calculated one from the Alexandria database"}, "ground_state": {"method": "r²SCAN", "program": "dft", "energy_above_hull_meV_per_atom": 66, "magnetic_order": "none"}, "notes_on_the_results": {"notes": ["Every transition is moved up by 0.54 eV, which makes the least direct gap 4.39 eV, as in HSE06. The band gap in HSE06 is 4.11 eV, and without phonons nothing is absorbed between the two.", "The transition across r²SCAN's least direct gap, at the zone-boundary point k = (0, 1, 0), is forbidden or nearly so: its Kane energy 2|p|²/m is under 0.01 eV. The first transition at that point whose mean Kane energy is 1 eV or more lies 1.49 eV higher.", "Direct absorption that is under 1 per μm, but can still matter in a thick piece, begins at the least direct gap of 4.39 eV.", "Some polarisation reaches 1 per μm at 5.15 eV, and at 5.26 eV all of them do, a spread of 0.12 eV. The first polarisation lies at 22° from c and the last along b, 90° apart.", "Up to 11 eV, the mean ε₂, smoothed, has a peak of 14 at 7.6 eV.", "The onsets share the error of HSE06's gap. In our tests on crystals other than halides to which it gave 4 to 6 eV, HSE06 missed 14 measured band gaps by 0.4 eV on average, nearly always too narrow, and 28 edges of absorption by as much, either way."]}, "run_times": {"this_property": ["HSE06 single point with band energies (12 atoms, 3×3×3 k-mesh, bands at 4 k-points): 9 s on 16 vCPUs (AMD EPYC).", "r²SCAN single point with independent-particle optics, 2 runs (12 atoms, 100 k-points): 19 s (1 k-point for the optics, 23 empty bands) and 4.2 min (42 empty bands) on 4 vCPUs (AMD EPYC).", "Together these used 20 vCPU-minutes."]}}